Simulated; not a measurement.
{"property": "core-level binding energies and their shifts (XPS)", "surface": "amorphous InGaZnO₄ with 6.9 OH per nm²", "species": "HBr (hydrogen bromide), after a reaction on the surface. It is split into Br (bonded to the surface's Ga) and H (bonded to the surface's O). Within the adsorbate 1 Br–H bond opened. Within the slab 1 Ga–O bond opened.", "structure_from": "r²SCAN+rVV10 in our DFT code relaxed it, after a search with a learned potential. That search was for the whole adsorbate and met this product on the way, so other products may lie lower, and the barrier to it wasn't calculated. In that functional it lies at -2.05 eV from the clean slab and the free adsorbate.", "series": ["Core levels of the products of the adsorption of the hydrides of Ge, As, Se and Br on amorphous InGaZnO₄ with 6.9 OH per nm², changing the element", "Core levels of the products of the adsorption of the hydrogen halides on amorphous InGaZnO₄ with 6.9 OH per nm², changing the halogen", "Core levels of the products of the adsorption of HBr on hydroxylated amorphous oxides, changing the oxide"], "slab": "The slab was cut from a glass that the learned potential PET-MAD-S 1.6 quenched from the melt, and that r²SCAN+rVV10 relaxed to zero stress. Its lower part is held, and carries three split water molecules. That potential placed the water, and annealed the slab, and r²SCAN+rVV10 then chose among several forms. Here its cell has 55 O, 12 Zn, 12 In, 12 Ga, 15 H and Br in all, on 1.16 nm², which makes 0.86 of the added species per nm². This is one patch of 1.2 nm² of one glass, whose sites differ from each other and from other patches'. The clean face is metastable, as a rearranged form of a slab of 105 atoms lies about 0.4 eV lower in r²SCAN+rVV10.", "definition": "A binding energy is the energy that takes one electron out of that atom's core shell, with the other electrons relaxed and the nuclei held, as in the main line of an X-ray photoelectron spectrum (XPS). It counts from the clean face's vacuum level, with the substrate's own lines held where they are on the clean face, as spectra are aligned in practice. A measured spectrum counts from the sample's Fermi level, and so lies several eV lower, so it's the distances between the lines here, the substrate's included, that compare with one. A shift is this line less the other, so that a positive one is a higher binding energy. Its initial-state part is the change in the depth of the shell's Kohn–Sham level without a hole, and its final-state part is the rest, which is negative where the hole is better screened. Satellites, multiplets and vibrations are left out.", "method": "Plane-wave PAW DFT in VASP 6.6.1, in r²SCAN, HSE06 and PBEsol, all on that one structure, with a cutoff of 450 eV, real-space projectors, Gaussian smearing of 0.05 eV, the Γ point, and the Coulomb kernel cut off across the vacuum. The PAW files are O, Zn, In_d, Ga_d, H and Br_GW. Each energy is the difference of two self-consistent total energies, with and without the hole (ΔSCF). The hole is spherical and has no spin, and the rest of the core is frozen. The runs have no spin. The electron leaves the slab. Our own classical correction turns the thin slab, with a hole in every cell, into a thick solid with one hole. It treats the hole as a charge in a layered dielectric (after Komsa and Pasquarello, Phys. Rev. Lett. 110, 095505, 2013), whose permittivity is the slab's own answer to a field in r²SCAN. With a hole the bands' fillings are held, with few or no empty bands, so VASP's warnings of too few bands and of their order are expected. The energy is minimised until a step gains under 3 meV, or for at most 16 steps (twice, if those still gain over 30), in PBEsol from the ground state's orbitals, and then in each other functional from the last one's. That aims at the state which grows out of the ground state, though where the hole pulls an empty level down, electrons can drift into it. Charges are Bader's, from critic2, and count the hole's own. They're only a rough guide to a shift, since a hole makes its atom's basin swell, and the border between two atoms of one element moves easily. So a species' gain of Bader electrons overstates what the hole draws from the slab, most of all where its atom is bonded to the surface. A bond here is a distance within about 0.4 Å of the sum of two covalent radii.", "scale": "The calculation gives only differences, so each functional is made to match one measured line of each element, which no shift depends on: Br 3d5/2 at 77.36 eV in HBr gas (as given by Beach, 1985); Ga 2p3/2 at 1116.4 eV from the Fermi level in gallium (as given by the X-Ray Data Booklet), with HSE06 made to match r²SCAN on GaMe3 gas instead; O 1s at 539.9 eV in H2O gas (as given by Ozaki et al., 2016); In 3d5/2 at 443.9 eV from the Fermi level in indium (as given by the X-Ray Data Booklet), with HSE06 made to match r²SCAN on InMe3 gas instead; Zn 2p3/2 at 1021.8 eV from the Fermi level in zinc (as given by the X-Ray Data Booklet), with HSE06 made to match r²SCAN on ZnMe2 gas instead. ", "known_errors": "Our lab check was on OH, water and small molecules on oxides, half of them on TiO₂. r²SCAN missed 14 measured shifts between two lines of one element in one sample by 0.30 eV on average, or 11% of their mean size (HSE06 by 0.31 eV and PBEsol by 0.29 eV), and by 1.1 at most, and had the right sign in 14 of the 14 of 0.2 eV or more. It missed 4 distances between lines of unlike elements by 0.34 eV on average, or 0.16% (HSE06 by 0.26 eV and PBEsol by 0.53 eV), and by 0.5 at most. That met our own marks. It had no case like this one, with such a species on this sort of substrate, so these values' errors may be larger. The scale of Ga, In and Zn is set in a metallic crystal, and carries over to other materials less well. On such scales r²SCAN's binding energies of gases were off from measurements by -0.1 to +0.1 eV for Sn, -1.2 to -0.3 eV for Ti, -1.1 to -0.3 eV for Cr, +0.3 to +0.4 eV for Fe and +0.2 to +0.9 eV for Co (at most 0.3%), and no other element was tested. A distance between such a line and another element's has that error too, and shifts between like compounds should be surer. On the molecules by which we chose the PAW files, r²SCAN's shifts differed on average from those of all-electron PySCF, whose whole core relaxes, by 0.08 eV for Br (3%; 4 molecules; 0.01 eV in the final-state part alone), 0.04 eV for Ga (2%; 4 molecules; 0.29 eV in the final-state part alone), 0.03 eV for O (2%; 8 molecules; 0.05 eV in the final-state part alone), 0.04 eV for In (2%; 3 molecules; 0.08 eV in the final-state part alone) and 0.14 eV for Zn (6%; 3 molecules; 0.29 eV in the final-state part alone). In tests on a few insulators and semiconductors, a line moved by 0.03 eV on average and 0.16 at most with the holes twice as far apart, at the same coverage (21 holes, in PBEsol); by 0.03 eV on average and 0.10 at most with a thicker slab (9 holes, in PBEsol); by 0.01 eV on average and 0.08 at most with a finer k-mesh (15 holes, in PBEsol); by 0.03 eV on average and 0.13 at most with a cutoff of 600 eV and exact projectors (9 holes, in r²SCAN). Between our thin slabs of one compound, the distance of the substrate's own lines from each other varies by up to about 0.4 eV (0.7 in SrTiO₃). No shift of a surface species from a free molecule was checked against measurements, and such a one also has the error of the face's vacuum level. The lines are for this coverage, and include the field of the species in the other cells. In three PBEsol tests outside metals, a quarter of the coverage moved a line by 0.14 to 0.37 eV, or 14 to 27% of the species' change to the vacuum level. A line also depends on its structure: bonds 0.02 Å shorter moved one molecule's Hf 4f by 0.22 eV.", "substrate": {"about": "Its own lines are of a hole on one atom near the clean slab's middle, which is only 5 Å under its outermost atoms, moved by their initial-state shifts to the mean of that element's atoms there.", "binding_energy_eV": {"In 3d5/2": {"r²SCAN": 448.97, "HSE06": 449.05, "PBEsol": 448.82}, "Ga 2p3/2": {"r²SCAN": 1121.72, "HSE06": 1121.84, "PBEsol": 1121.49}, "Zn 2p3/2": {"r²SCAN": 1025.85, "HSE06": 1025.97, "PBEsol": 1025.75}, "O 1s": {"r²SCAN": 534.55, "HSE06": 534.54, "PBEsol": 534.64}}, "standard_deviation_of_those_atoms'_levels_in_r²SCAN_eV": {"In": 0.35, "Ga": 0.36, "Zn": 0.21, "O": 0.43}, "electronic_permittivity_in_the_slab's_middle_in_r²SCAN": 4.0, "change_of_the_vacuum_level_from_the_clean_face's_in_r²SCAN_eV": 0.37}, "lines": [{"line": "Br 3d5/2", "atom": "Br1", "which_is": "Br, bonded to Ga of the surface", "atoms_like_it_with_itself": 1, "bond_lengths_ang": {"surface Ga": [2.35]}, "hydrogen_bonds": ["accepted from O, 2.47 Å from the H"], "height_over_the_clean_face's_outermost_heavy_atom_ang": 1.2, "binding_energy_eV": {"r²SCAN": 74.08, "HSE06": 74.12, "PBEsol": 74.07}, "shifts": [{"from": "free HBr's Br bonded to H", "eV": {"r²SCAN": -3.28, "HSE06": -3.24, "PBEsol": -3.29}, "initial-state_part_in_r²SCAN_eV": -1.22, "final-state_part_in_r²SCAN_eV": -2.06}], "in_r²SCAN": {"bader_charge_without_and_with_the_hole_e": [-0.59, 0.14], "species'_gain_of_bader_electrons_with_the_hole": 0.27, "correction_for_the_hole's_images_already_included_eV": 2.99}}, {"line": "Ga 2p3/2", "atom": "Ga2", "which_is": "surface Ga bonded to 3 O, and to Br of the species", "atoms_like_it_with_itself": 1, "bond_lengths_ang": {"O": [1.82, 1.85, 1.9], "species Br": [2.35]}, "height_over_the_clean_face's_outermost_heavy_atom_ang": -1.1, "binding_energy_eV": {"r²SCAN": 1122.45, "HSE06": 1122.58, "PBEsol": 1122.22}, "shifts": [{"from": "the substrate's own line", "eV": {"r²SCAN": 0.73, "HSE06": 0.74, "PBEsol": 0.73}, "initial-state_part_in_r²SCAN_eV": 0.5, "final-state_part_in_r²SCAN_eV": 0.23}], "in_r²SCAN": {"bader_charge_without_and_with_the_hole_e": [1.78, 2.12], "correction_for_the_hole's_images_already_included_eV": 2.74}}, {"line": "O 1s", "atom": "O3", "which_is": "surface O bonded to H, Zn and Ga", "atoms_like_it_with_itself": 1, "bond_lengths_ang": {"H": [0.97], "Zn": [1.91], "Ga": [1.94]}, "hydrogen_bonds": ["donated to Br, 2.47 Å from the H"], "height_over_the_clean_face's_outermost_heavy_atom_ang": -0.5, "binding_energy_eV": {"r²SCAN": 536.54, "HSE06": 536.54, "PBEsol": 536.54}, "shifts": [{"from": "the substrate's own line", "eV": {"r²SCAN": 1.99, "HSE06": 2.0, "PBEsol": 1.9}, "initial-state_part_in_r²SCAN_eV": 0.7, "final-state_part_in_r²SCAN_eV": 1.29}], "in_r²SCAN": {"bader_charge_without_and_with_the_hole_e": [-1.28, -0.8], "correction_for_the_hole's_images_already_included_eV": 2.77}}], "agreement_of_the_functionals": {"shifts_whose_sign_they_agree_on": 3, "shifts_whose_sign_they_disagree_on": 0, "their_mean_span": "0.06 eV, or 3% of the shifts' mean size"}, "clean_face's_top_atoms'_binding_energies_in_r²SCAN_eV": ["O bonded to H, Ga and In, 2.7 Å deep: 535.99", "O bonded to H, Ga and In, 0.3 Å deep: 537.20", "Ga bonded to 4 O, 2.0 Å deep: 1121.90", "Ga bonded to 4 O, 2.5 Å deep: 1122.23", "O bonded to H and Ga, 0.0 Å deep: 536.09", "O bonded to H and Ga, 0.4 Å deep: 536.46", "O bonded to H and 2 Zn, 1.8 Å deep: 536.45", "O bonded to H, In and Zn, 0.5 Å deep: 535.83", "Ga bonded to 5 O, 1.8 Å deep: 1122.26"], "structure": {"about": "In Å, with z along the outward normal. The atoms with lines are numbered, and the rest of the species and the slab's nearest atoms follow.", "cell_ang": [[10.829, 0.0, 0.0], [0.318, 10.751, 0.0], [0.0, 0.0, 23.0]], "atoms": ["Br1 0.00 0.00 0.00", "Ga2 -0.37 0.30 -2.30", "O3 2.66 0.97 -1.71", "H 2.19 0.69 -0.91", "O -2.06 -0.27 -2.68", "O 0.05 2.02 -2.83", "O 0.96 -0.80 -3.10", "Zn 1.91 2.58 -2.39", "Ga 2.88 -0.49 -2.98", "H -2.33 0.09 -3.53", "H 4.42 1.45 -3.50", "O 3.90 0.77 -3.99", "O 3.50 -1.65 -1.52", "H 2.88 -1.77 -0.79", "Ga 0.31 -2.44 -3.70", "O -0.92 -0.09 -5.49", "Ga -1.22 3.36 -3.08", "O 1.72 4.24 -1.32", "O 2.60 3.74 -3.83"]}, "run_times": ["the ground state of a slab in VASP, in PBEsol and then r²SCAN and then HSE06, with its answer to a field (107 atoms): 950 s on 16 vCPUs (Intel Xeon).", "a core hole of a slab in VASP, in PBEsol and then r²SCAN and then HSE06, 3 runs (107 atoms): 766 to 973 s each on 16 vCPUs (AMD EPYC)."]}